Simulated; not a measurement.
{"material": "amorphous Zn₇₆In₂₄ oxide", "family": "amorphous oxide semiconductors", "design": {"base": "Zn", "second": "In", "second_percent": 24, "third": null, "third_percent": 0, "fourth": null, "fourth_percent": 0}, "nominal_atomic_percent": {"In": 11.32, "O": 52.83, "Zn": 35.85}, "method": "One cell of this glass, which learned potentials quenched from the melt and DFT then relaxed. One cell's values scatter about the glass's. Springs kept the hot anions from pairing. So fast a quench leaves more disorder than a real glass has, and the composition may really crystallise or unmix. VASP then calculated the cells in r²SCAN+rVV10 at one k-point, without spin. A cell counts as relaxed if no force is over 0.15 eV/Å. A learned potential proposes how the ions follow a strain or a field, and directions in which it slides are pinned. That can leave one cell's modulus a fifth too high. The moduli are Voigt's averages, an upper bound. Neighbours are counted within 1.32 times the cation's usual distance to its three nearest anions, and their means are over the cations. The mean bond length averages each kind of bond's median. The formation energy is from the elements' crystals and molecules, whose runs had their own cutoff and k-meshes, with no correction. The electrons' responses are plain r²SCAN's. ε∞ is from our DFT code, by perturbation theory on a 3×3×3 mesh, with the cells as VASP had relaxed them. The ions' part of κ is VASP's, with Born charges from a finite field at one k-point. The spectrum is VASP's, of independent electrons on a 3×3×3 mesh, with the empty bands raised by HSE06's shift. Tauc's line is fitted where α is 30,000 to 200,000 per cm, and no gap is given where it ends well below the cells' lowest transitions. The index is at 633 nm, from our DFT code's ε∞, with that spectrum's dispersion.", "check_against_measurements": {"summary": "Against measurements on dense films and bulk glasses of oxides and oxynitrides, this method's mean error, and its root-mean-square error in a change, were: density 1% low and 5% (45 cases); Young's modulus 18% low and 21% (29 cases); index 1% high and 3% (34 cases); dielectric constant κ 3% low and 37% (76 cases); Tauc gap 13% low and 23% (31 cases, and 1 with no value). Over amorphous materials of all sorts, they were 1% high and 2% for 50 bond lengths, and 1% high and 13% for 53 coordination numbers. No formation energy or thermal conductivity was compared. Those cases had ε∞ from VASP's finite field at one k-point, so the index and κ with our DFT code's ε∞ haven't been compared with measurements.", "properties": {"density": {"bar": "met", "least_change_taken_as_resolved": "12%"}, "Young's modulus": {"bar": "missed, with an error in a change of 21% (23% among films), against a bar of 11% and 64% for predicting no change", "least_change_taken_as_resolved": "26%"}, "refractive index": {"bar": "missed, with an error in a change of 4.1% among films, against a bar of 3.5% and 19% for predicting no change", "least_change_taken_as_resolved": "7%"}, "dielectric constant κ": {"bar": "missed, with an error in a change of 37% (45% among films), against a bar of 15% and 90% for predicting no change", "least_change_taken_as_resolved": "57%"}, "mean bond length": {"bar": "missed, with an error in a change of 2.7% among films, against a bar of 2% and 22% for predicting no change", "least_change_taken_as_resolved": "4%"}, "mean coordination number": {"bar": "missed, with an error in a change of 13% (15% among films), against a bar of 10% and 69% for predicting no change", "least_change_taken_as_resolved": "17%"}}}, "atoms_in_the_cell": {"In": 12, "O": 54, "Zn": 36}, "density_g_per_cm3": 6.013, "youngs_modulus_gpa": 96.762, "mean_coordination": 4.521, "mean_bond_length_angstrom": 2.035, "formation_energy_ev_per_atom": -1.6, "static_dielectric_constant": 14.165, "refractive_index": 2.231, "bulk_modulus_gpa": 105.005, "shear_modulus_gpa": 35.933, "electronic_dielectric_constant": 4.531, "hse06_gap_between_levels_at_gamma_ev": 2.021, "failures": [], "structure_from_the_learned_potential": {"cubic_cell_side_angstrom": 10.866, "positions_angstrom": {"In": [[5.337, 4.644, 3.691], [4.025, 7.129, 2.138], [3.465, 7.867, 8.614], [3.201, 1.948, 4.676], [5.976, 2.742, 6.868], [4.949, 10.362, 7.56], [7.723, 6.892, 2.715], [8.188, 1.177, 2.066], [10.552, 7.825, 5.775], [2.26, 3.954, 2.285], [10.171, 9.931, 3.564], [8.328, 8.078, 8.055]], "O": [[0.931, 9.346, 4.985], [7.597, 8.298, 0.959], [6.268, 10.411, 5.909], [3.678, 6.207, 7.144], [2.131, 8.209, 2.509], [6.368, 0.259, 2.572], [3.279, 5.415, 0.914], [0.9, 9.843, 8.031], [2.842, 1.011, 6.54], [3.643, 9.966, 9.166], [3.535, 8.809, 6.618], [4.467, 3.502, 5.63], [6.296, 3.869, 10.438], [8.89, 9.128, 6.136], [4.701, 8.712, 0.935], [5.834, 5.866, 1.869], [10.654, 1.598, 6.308], [0.961, 2.8, 1.087], [3.886, 6.181, 3.991], [7.638, 2.472, 5.726], [9.28, 9.523, 9.303], [9.022, 2.792, 0.995], [9.953, 3.561, 3.819], [1.855, 10.479, 0.437], [9.749, 7.824, 3.591], [10.345, 7.159, 7.756], [0.8, 5.46, 1.965], [9.623, 4.749, 6.411], [8.741, 5.482, 1.532], [9.152, 3.496, 8.866], [0.169, 5.083, 9.947], [5.484, 1.413, 8.298], [6.436, 8.413, 3.629], [6.618, 4.591, 7.5], [6.455, 9.175, 8.736], [1.12, 6.439, 5.052], [7.259, 5.346, 4.285], [6.763, 3.0, 2.714], [6.996, 7.129, 6.688], [1.667, 3.296, 4.285], [9.788, 10.666, 1.546], [3.792, 0.149, 3.75], [0.934, 0.535, 3.29], [8.931, 0.63, 4.075], [4.043, 3.102, 2.955], [5.05, 6.695, 9.508], [1.357, 4.113, 7.128], [8.014, 6.561, 9.567], [1.956, 7.561, 9.931], [0.757, 1.61, 9.076], [7.376, 0.922, 10.73], [4.36, 1.318, 0.469], [10.571, 7.867, 0.28], [8.477, 0.88, 7.791]], "Zn": [[0.672, 6.945, 3.15], [3.058, 7.126, 5.48], [10.204, 4.083, 1.958], [6.428, 7.829, 10.303], [2.252, 9.916, 3.501], [1.891, 0.065, 9.384], [9.537, 6.252, 10.794], [7.628, 4.71, 9.164], [10.27, 0.198, 7.902], [10.721, 5.195, 8.009], [5.521, 10.363, 4.17], [5.685, 1.952, 10.164], [2.008, 10.106, 6.434], [1.391, 2.171, 7.282], [0.74, 0.904, 1.376], [3.093, 4.493, 6.582], [7.88, 5.458, 6.133], [8.607, 2.174, 10.038], [5.0, 5.249, 0.03], [7.127, 8.568, 5.404], [9.203, 9.253, 0.378], [7.586, 10.685, 9.151], [5.557, 6.202, 7.633], [1.43, 8.641, 0.724], [6.291, 9.393, 1.821], [0.354, 3.164, 10.11], [8.092, 3.478, 4.135], [1.577, 5.918, 0.079], [5.148, 1.737, 2.135], [0.362, 4.534, 5.21], [3.893, 10.364, 0.286], [0.225, 8.336, 9.154], [7.387, 4.106, 1.214], [10.811, 1.88, 4.382], [9.218, 2.792, 7.002], [8.126, 0.439, 5.872]]}}, "structure_relaxed_by_dft": {"cubic_cell_side_angstrom": 10.827, "positions_angstrom": {"In": [[5.342, 4.615, 3.681], [4.035, 7.104, 2.148], [3.459, 7.826, 8.577], [3.21, 1.927, 4.67], [5.997, 2.689, 6.852], [4.827, 10.363, 7.487], [7.701, 6.88, 2.705], [8.182, 1.199, 2.032], [10.476, 7.804, 5.766], [2.28, 3.966, 2.315], [10.148, 9.901, 3.524], [8.253, 8.058, 8.045]], "O": [[0.898, 9.3, 4.942], [7.578, 8.283, 0.97], [6.235, 10.41, 5.911], [3.647, 6.169, 7.121], [2.148, 8.164, 2.506], [6.369, 0.28, 2.564], [3.292, 5.38, 0.937], [0.862, 9.774, 7.996], [2.859, 0.976, 6.548], [3.599, 9.919, 9.13], [3.492, 8.778, 6.568], [4.489, 3.463, 5.614], [6.287, 3.853, 10.385], [8.826, 9.135, 6.138], [4.701, 8.669, 0.914], [5.834, 5.86, 1.865], [10.61, 1.537, 6.298], [1.016, 2.817, 1.089], [3.864, 6.121, 3.982], [7.637, 2.456, 5.681], [9.205, 9.527, 9.244], [9.046, 2.774, 0.91], [9.956, 3.534, 3.775], [1.858, 10.43, 0.458], [9.685, 7.795, 3.592], [10.255, 7.123, 7.73], [0.816, 5.454, 1.968], [9.606, 4.738, 6.349], [8.731, 5.47, 1.54], [9.154, 3.519, 8.81], [0.169, 5.081, 9.93], [5.451, 1.391, 8.289], [6.368, 8.383, 3.616], [6.61, 4.552, 7.459], [6.36, 9.116, 8.688], [1.101, 6.428, 5.06], [7.25, 5.332, 4.259], [6.783, 2.992, 2.667], [6.962, 7.096, 6.66], [1.705, 3.306, 4.313], [9.782, 10.652, 1.526], [3.793, 0.14, 3.761], [0.969, 0.553, 3.285], [8.909, 0.63, 4.042], [4.054, 3.083, 2.954], [5.018, 6.648, 9.473], [1.359, 4.067, 7.142], [7.971, 6.555, 9.558], [1.956, 7.52, 9.9], [0.688, 1.567, 9.077], [7.333, 0.917, 10.714], [4.304, 1.329, 0.459], [10.522, 7.875, 0.275], [8.397, 0.95, 7.831]], "Zn": [[0.66, 6.925, 3.154], [3.04, 7.101, 5.458], [10.197, 4.066, 1.917], [6.361, 7.808, 10.298], [2.263, 9.873, 3.469], [1.853, 0.036, 9.362], [9.516, 6.245, 10.765], [7.621, 4.709, 9.118], [10.176, 0.178, 7.943], [10.676, 5.159, 7.987], [5.533, 10.337, 4.152], [5.65, 1.965, 10.139], [1.941, 10.066, 6.396], [1.376, 2.131, 7.292], [0.768, 0.931, 1.366], [3.076, 4.455, 6.521], [7.858, 5.438, 6.107], [8.586, 2.115, 9.909], [4.998, 5.224, 0.033], [7.06, 8.55, 5.396], [9.154, 9.267, 0.351], [7.433, 10.652, 9.108], [5.527, 6.144, 7.6], [1.436, 8.591, 0.725], [6.272, 9.392, 1.805], [0.305, 3.153, 10.1], [8.097, 3.476, 4.103], [1.605, 5.874, 0.084], [5.146, 1.74, 2.103], [0.374, 4.527, 5.179], [3.887, 10.322, 0.273], [0.22, 8.27, 9.126], [7.41, 4.093, 1.167], [10.778, 1.858, 4.376], [9.206, 2.796, 6.954], [8.132, 0.423, 5.865]]}}, "run_times": ["r²SCAN response to a field in our DFT code, 4 runs (95 to 104 atoms): 30 to 38 s each on one H100."]}